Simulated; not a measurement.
{"formula": "TlAgO2", "space_group": "R-3m", "property": "plasma frequency and Fermi velocity", "method": {"name": "r²SCAN", "program": "The DFT code and BoltzTraP2 26.3.1", "known_error": "In our tests on 28 metals, its plasma frequencies missed the measured ones by 13% in the median and were mostly too high, most of all in the magnets Fe and FeSn, at 1.7 and 2.6 times the measured."}, "notes": ["BoltzTraP2 interpolated the bands from 319 irreducible k-points. The sums over the Fermi surface are at 300 K, without spin–orbit coupling. The plasma frequency is Drude's, unscreened. All electrons are taken to have one mean free path λ, which isn't calculated. Correlations that make electrons heavier are left out.", "The remaining notes are on the crystal's structure and ground state.", "r²SCAN puts Cu's and Ag's filled d levels too high, so such a compound's gap is typically 0.8 to 1.5 eV too narrow, and can close."], "caution": "Some of these results are doubtful; see the notes after them.", "structure": {"cell": {"a": 3.427, "c": 19.199}, "sites": [["Tl", "3a", 0, 0, 0], ["Ag", "3b", 0, 0, 0.5], ["O", "6c", 0, 0, 0.3921]], "relaxed_in": "r²SCAN", "starting_structure": "a calculated one from the Materials Cloud three-dimensional crystals database, as copied in the data set Massive Atomic Diversity"}, "values": {"plasma_frequency_eV": 1.2, "rms_fermi_velocity_1e5_m_per_s": 2.41, "resistivity_times_mean_free_path_1e-16_ohm_m2": 133, "lowest_plasma_frequency_eV": 1.19, "highest_plasma_frequency_eV": 1.2, "resistivity_times_mean_free_path_along_best_axis_1e-16_ohm_m2": 127, "resistivity_times_mean_free_path_along_worst_axis_1e-16_ohm_m2": 147}, "ground_state": {"method": "r²SCAN", "program": "dft", "energy_above_hull_meV_per_atom": 0, "magnetic_order": "none"}, "notes_on_the_results": {"notes": ["The plasma frequency is 1.20 eV in the ab plane and 1.19 along c, with a root mean square of 1.20.", "The resistivity times λ is 127 × 10⁻¹⁶ Ω m² in the ab plane and 147 along c, with a harmonic mean of 133.", "In this method it has few carriers, whose number rests on a slight overlap of the bands, so these figures are only rough."]}, "run_times": {"this_property": ["r²SCAN single point with band energies, 3 runs (4 atoms, 722 k-points): from 8 s (bands at 132 k-points) to 11 s (bands at 319 k-points) on 4 vCPUs (AMD EPYC), summing to 28 s.", "BoltzTraP2, band interpolation and Boltzmann transport, 2 runs (4 atoms, 3 bands): 4 s (132 irreducible k-points) and 4 s (319 irreducible k-points) on 4 vCPUs (AMD EPYC).", "Together these used 2.4 vCPU-minutes."]}}